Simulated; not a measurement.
{"material": "amorphous Si₆₆Y₃₄ oxynitride with 62% N", "family": "silicate glasses and oxynitrides", "design": {"base": "Si", "second": "Y", "second_percent": 34, "third": null, "third_percent": 0, "fourth": null, "fourth_percent": 0, "nitrogen": 62}, "nominal_atomic_percent": {"N": 36.13, "O": 22.15, "Si": 27.54, "Y": 14.18}, "method": "One cell of this glass, which learned potentials quenched from the melt and DFT then relaxed. One cell's values scatter about the glass's. Springs kept the hot anions from pairing. So fast a quench leaves more disorder than a real glass has, and the composition may really crystallise or unmix. VASP then calculated the cells in r²SCAN+rVV10 at one k-point, without spin. A cell counts as relaxed if no force is over 0.15 eV/Å. A learned potential proposes how the ions follow a strain or a field, and directions in which it slides are pinned. That can leave one cell's modulus a fifth too high. The moduli are Voigt's averages, an upper bound. Neighbours are counted within 1.32 times the cation's usual distance to its three nearest anions, and their means are over the cations. The mean bond length averages each kind of bond's median. The formation energy is from the elements' crystals and molecules, whose runs had their own cutoff and k-meshes, with no correction. The electrons' responses are plain r²SCAN's. The spectrum is of independent electrons on a finer mesh, with the empty bands raised by HSE06's shift. Tauc's line is fitted where α is 30,000 to 200,000 per cm, and no gap is given where it ends well below the cells' lowest transitions. The index is at 633 nm, from ε∞ in a finite field, with that spectrum's dispersion.", "check_against_measurements": {"summary": "Against measurements on dense films and bulk glasses of oxides and oxynitrides, this method's mean error, and its root-mean-square error in a change, were: density 1% low and 5% (45 cases); Young's modulus 18% low and 21% (29 cases); index 1% high and 3% (34 cases); dielectric constant κ 3% low and 37% (76 cases); Tauc gap 13% low and 23% (31 cases, and 1 with no value). Over amorphous materials of all sorts, they were 1% high and 2% for 50 bond lengths, and 1% high and 13% for 53 coordination numbers. No formation energy or thermal conductivity was compared.", "properties": {"density": {"bar": "met", "least_change_taken_as_resolved": "12%"}, "Young's modulus": {"bar": "missed, with an error in a change of 21% (23% among films), against a bar of 11% and 64% for predicting no change", "least_change_taken_as_resolved": "26%"}, "refractive index": {"bar": "missed, with an error in a change of 4.1% among films, against a bar of 3.5% and 19% for predicting no change", "least_change_taken_as_resolved": "7%"}, "dielectric constant κ": {"bar": "missed, with an error in a change of 37% (45% among films), against a bar of 15% and 90% for predicting no change", "least_change_taken_as_resolved": "45%"}, "Tauc gap": {"bar": "missed, with an error in a change of 23%, against a bar of 9% and 39% for predicting no change", "least_change_taken_as_resolved": "26%"}, "mean bond length": {"bar": "missed, with an error in a change of 2.7% among films, against a bar of 2% and 22% for predicting no change", "least_change_taken_as_resolved": "4%"}, "mean coordination number": {"bar": "missed, with an error in a change of 13% (15% among films), against a bar of 10% and 69% for predicting no change", "least_change_taken_as_resolved": "17%"}}}, "atoms_in_the_cell": {"N": 36, "O": 23, "Si": 28, "Y": 14}, "density_g_per_cm3": 3.875, "youngs_modulus_gpa": 145.693, "mean_coordination": 4.833, "mean_bond_length_angstrom": 2.012, "formation_energy_ev_per_atom": -2.047, "bulk_modulus_gpa": 116.192, "shear_modulus_gpa": 56.426, "failures": [], "structure_from_the_learned_potential": {"cubic_cell_side_angstrom": 10.765, "positions_angstrom": {"N": [[5.931, 4.801, 2.318], [4.124, 6.066, 5.848], [9.742, 7.132, 0.498], [2.541, 7.941, 8.036], [2.04, 7.783, 5.125], [1.805, 0.993, 1.251], [3.16, 6.449, 2.949], [5.798, 1.463, 7.005], [6.63, 9.344, 6.847], [4.663, 3.72, 8.309], [3.899, 10.297, 6.943], [3.834, 2.941, 5.538], [8.559, 2.505, 6.133], [2.444, 5.236, 9.482], [2.054, 4.904, 4.589], [10.705, 4.732, 2.413], [0.414, 7.062, 3.092], [8.374, 6.252, 2.791], [1.372, 0.124, 3.851], [2.781, 9.229, 2.432], [9.975, 0.406, 5.262], [1.603, 7.514, 0.702], [6.189, 4.245, 6.085], [7.78, 8.972, 3.974], [6.192, 7.528, 1.837], [10.721, 9.589, 1.961], [6.625, 6.951, 4.897], [8.274, 1.181, 10.735], [0.213, 6.779, 7.241], [6.56, 10.275, 1.835], [8.714, 5.138, 6.979], [6.122, 5.463, 10.273], [1.083, 9.591, 6.756], [7.7, 3.573, 9.346], [0.94, 2.678, 5.244], [5.401, 10.335, 4.615]], "O": [[10.237, 5.476, 5.02], [2.522, 2.416, 9.389], [5.461, 2.628, 10.514], [10.189, 2.938, 0.59], [5.098, 8.517, 9.359], [7.966, 4.145, 4.29], [10.677, 9.376, 10.101], [4.436, 1.773, 2.715], [8.236, 3.536, 1.949], [8.962, 7.808, 5.943], [3.119, 3.322, 1.433], [7.554, 1.01, 3.849], [7.715, 8.283, 9.254], [6.214, 6.513, 7.54], [9.934, 2.425, 9.017], [4.3, 0.613, 0.504], [6.478, 10.565, 9.256], [9.299, 10.503, 7.799], [4.186, 6.609, 0.503], [2.005, 3.926, 7.264], [9.924, 2.095, 3.395], [0.677, 1.242, 7.542], [2.514, 10.472, 9.203]], "Si": [[0.595, 5.466, 3.868], [2.996, 6.412, 4.688], [2.61, 9.652, 7.815], [9.684, 6.333, 6.295], [5.448, 10.637, 6.297], [6.021, 3.864, 9.663], [2.106, 7.654, 2.355], [5.748, 5.958, 6.033], [1.493, 10.423, 2.212], [9.861, 3.268, 2.141], [7.141, 7.422, 3.238], [7.391, 8.335, 5.607], [8.895, 2.659, 10.256], [7.855, 4.054, 5.928], [0.128, 8.464, 0.676], [0.469, 1.362, 4.432], [8.758, 1.529, 4.787], [2.895, 3.831, 8.691], [7.527, 4.752, 2.863], [10.611, 0.012, 6.93], [5.097, 3.033, 6.665], [2.298, 3.549, 5.666], [6.446, 9.06, 8.586], [9.898, 6.366, 2.015], [5.645, 6.072, 1.092], [1.425, 7.856, 6.697], [3.366, 1.662, 1.438], [6.698, 10.302, 3.517]], "Y": [[7.879, 6.069, 9.002], [4.306, 6.54, 8.793], [8.27, 9.766, 0.183], [10.409, 9.052, 4.151], [4.195, 3.862, 3.458], [6.445, 1.676, 1.431], [0.793, 0.933, 9.881], [2.452, 5.261, 0.925], [4.696, 9.07, 0.949], [4.338, 1.069, 9.068], [0.973, 6.954, 9.328], [3.152, 9.841, 4.728], [7.82, 1.245, 8.164], [10.554, 3.31, 7.145]]}}, "structure_relaxed_by_dft": {"cubic_cell_side_angstrom": 10.755, "positions_angstrom": {"N": [[5.935, 4.81, 2.311], [4.114, 6.106, 5.848], [9.754, 7.131, 0.483], [2.535, 7.928, 8.025], [1.984, 7.76, 5.117], [1.792, 1.006, 1.268], [3.186, 6.478, 2.953], [5.79, 1.469, 6.994], [6.63, 9.348, 6.837], [4.658, 3.734, 8.294], [3.9, 10.292, 6.942], [3.817, 2.927, 5.542], [8.539, 2.495, 6.135], [2.436, 5.225, 9.484], [2.056, 4.904, 4.582], [10.687, 4.709, 2.414], [0.435, 7.029, 3.056], [8.372, 6.242, 2.774], [1.385, 0.135, 3.873], [2.771, 9.236, 2.448], [9.956, 0.404, 5.256], [1.632, 7.547, 0.691], [6.164, 4.245, 6.037], [7.774, 8.969, 3.971], [6.22, 7.537, 1.807], [10.718, 9.567, 1.992], [6.622, 6.949, 4.883], [8.273, 1.17, 10.732], [0.197, 6.755, 7.266], [6.546, 10.272, 1.826], [8.694, 5.115, 6.972], [6.124, 5.459, 10.258], [1.078, 9.573, 6.759], [7.685, 3.548, 9.335], [0.911, 2.697, 5.228], [5.393, 10.325, 4.605]], "O": [[10.228, 5.498, 5.016], [2.518, 2.406, 9.377], [5.435, 2.634, 10.511], [10.182, 2.94, 0.567], [5.083, 8.513, 9.328], [7.978, 4.121, 4.272], [10.672, 9.408, 10.113], [4.444, 1.771, 2.719], [8.228, 3.521, 1.934], [8.953, 7.798, 5.949], [3.122, 3.323, 1.451], [7.527, 1.026, 3.834], [7.701, 8.273, 9.252], [6.222, 6.509, 7.522], [9.925, 2.413, 9.0], [4.276, 0.607, 0.505], [6.466, 10.558, 9.252], [9.29, 10.485, 7.797], [4.191, 6.603, 0.504], [2.002, 3.919, 7.26], [9.914, 2.071, 3.365], [0.681, 1.244, 7.517], [2.512, 10.454, 9.199]], "Si": [[0.593, 5.448, 3.861], [2.985, 6.416, 4.679], [2.61, 9.639, 7.807], [9.666, 6.319, 6.306], [5.445, 10.639, 6.285], [6.011, 3.86, 9.652], [2.109, 7.656, 2.351], [5.739, 5.963, 6.014], [1.484, 10.428, 2.229], [9.854, 3.249, 2.126], [7.144, 7.422, 3.224], [7.383, 8.335, 5.6], [8.88, 2.648, 10.239], [7.835, 4.044, 5.91], [0.138, 8.475, 0.682], [0.457, 1.365, 4.432], [8.732, 1.52, 4.783], [2.897, 3.823, 8.685], [7.529, 4.742, 2.85], [10.598, 0.008, 6.924], [5.087, 3.031, 6.657], [2.283, 3.542, 5.657], [6.439, 9.056, 8.569], [9.896, 6.349, 1.996], [5.661, 6.075, 1.082], [1.403, 7.834, 6.704], [3.359, 1.657, 1.448], [6.69, 10.294, 3.507]], "Y": [[7.884, 6.077, 9.004], [4.314, 6.532, 8.779], [8.235, 9.754, 0.204], [10.464, 9.005, 4.192], [4.227, 3.848, 3.481], [6.455, 1.689, 1.427], [0.789, 0.929, 9.879], [2.468, 5.254, 0.942], [4.673, 9.057, 0.951], [4.339, 1.05, 9.065], [0.989, 6.95, 9.34], [3.156, 9.821, 4.732], [7.812, 1.236, 8.157], [10.542, 3.314, 7.152]]}}, "run_times": ["melt and quench on the learned potential PET-MAD-S 1.6 (with VASP's single points, to correct its pressure), 6 runs (96 to 103 atoms): 6,774 to 8,701 s each on 4 vCPUs (AMD EPYC).", "r²SCAN+rVV10 relaxation in VASP, 6 runs (96 to 103 atoms): 301 to 1,224 s each on 16 vCPUs (AMD EPYC, Intel Xeon).", "r²SCAN response to a field in VASP, 4 runs (96 to 103 atoms): 730 to 976 s each on 16 vCPUs (Intel Xeon).", "r²SCAN+rVV10 force constants in VASP, 4 runs (96 to 103 atoms): 496 to 525 s each on 16 vCPUs (AMD EPYC, Intel Xeon).", "r²SCAN+rVV10 elastic constants in VASP, 6 runs (96 to 103 atoms): 631 to 1,044 s each on 16 vCPUs (AMD EPYC, Intel Xeon).", "HSE06 levels in VASP, 4 runs (96 to 103 atoms): 169 to 204 s each on 16 vCPUs (AMD EPYC).", "r²SCAN optical spectrum in VASP, 4 runs (96 to 103 atoms): 430 to 540 s each on 16 vCPUs (AMD EPYC, Intel Xeon)."]}